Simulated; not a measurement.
{"formula": "OsOBr2", "space_group": "Immm", "property": "electric field gradients and quadrupole couplings", "method": {"name": "r²SCAN+rVV10", "program": "dft", "known_error": "These runs use the DFT code's usual PAW data, as the ground state did."}, "notes": ["The gradients are for atoms at rest. Vzz is the tensor's principal value of largest size. A coupling is the size of eQVzz/h, for the isotope's tabulated quadrupole moment Q (Stone, IAEA, INDC(NDS)-0833, 2021).", "Spin–orbit coupling is left out, which can move the gradients at and beside Os. In our tests it moved some heavy elements' by next to nothing, and Bi's in Bi₂Se₃ by over half.", "We haven't compared a gradient at Os with measurement, so the known error doesn't cover it.", "The gradients are those of the magnetic state, whose order, uneven filling of the orbitals or slight distortion can give a site a gradient or an asymmetry that the structure's symmetry forbids. Where it makes a site's atoms differ, the largest is given. An NQR line leaves out the hyperfine field of that order, which would split it.", "The gradient at Os depends on how its open d shell is filled, which spin–orbit coupling, left out here, can change. In our tests on four salts of Fe with nearly degenerate d orbitals, the splittings were mostly 1.6 to 3 times too large.", "The remaining notes are on the crystal's structure and ground state.", "Without a U, the gap in r²SCAN+rVV10 of a compound with moments on an open d shell can be several times too narrow.", "r²SCAN+rVV10 can choose the wrong magnetic order, or give one to a crystal that really has none."], "caution": "The crystal's structure or ground state is in some doubt; see the notes after the results.", "values": {"sites": {"Os": {"Vzz_1e21_V_per_m2": -37.0, "asymmetry": 0.18, "Vzz_axis": "along a (towards a neighbouring O)", "isotope": "189Os", "quadrupole_coupling_size_MHz": 769, "highest_NQR_line_MHz": 387}, "O": {"Vzz_1e21_V_per_m2": 2.46, "asymmetry": 0.08, "isotope": "17O", "quadrupole_coupling_size_MHz": 1.52, "highest_NQR_line_MHz": 0.456}, "Br": {"Vzz_1e21_V_per_m2": -44.2, "asymmetry": 0.37, "isotope": "79Br", "quadrupole_coupling_size_MHz": 330, "highest_NQR_line_MHz": 169}}}, "structure": {"cell": {"a": 3.701, "b": 3.767, "c": 11.911}, "sites": [["Os", "2a", 0, 0, 0], ["O", "2b", 0, 0.5, 0.5], ["Br", "4j", 0.5, 0, 0.3577]], "relaxed_in": "r²SCAN+rVV10", "starting_structure": "a calculated one from the Open Quantum Materials Database"}, "ground_state": {"method": "r²SCAN+rVV10", "program": "dft", "energy_above_hull_meV_per_atom": 0, "magnetic_order": "antiferromagnetic"}, "notes_on_the_results": {"notes": ["By Löwdin's projections in the DFT code, Os's d orbitals hold 6.41 electrons, and dxy + dx²−y² − (dxz + dyz)/2 − dz² is +0.63, with z along the axis of Vzz. These counts move charge from anions to cations, so they compare only between sites with like neighbours, and to about 0.03 electron. A positive imbalance makes Vzz more positive, but uneven p orbitals, which aren't counted, often outweigh it.", "The remaining notes are on the crystal's structure and ground state.", "The ground state leaves out spin–orbit coupling, which is strong on Os, and can change or remove the moments, and with them the order and any gap.", "By the formula's charges, its Os has four 5d electrons, and in an octahedron spin–orbit coupling usually leaves such an ion with no moment (J = 0). So the real crystal may well have no moments on Os, and no order of them. In our tests K₂OsBr₆ and Ba₂YIrO₆ kept their moments even with the coupling, though both are really non-magnetic (Warzanowski et al., doi:10.1103/PhysRevB.108.125120, 2023; and Hammerath et al., arXiv:1707.06027, 2017)."]}, "run_times": {"this_property": ["r²SCAN+rVV10 single point with electric field gradients (8 atoms, 240 k-points, spin-polarised): 47 s on 4 vCPUs (Intel Xeon).", "r²SCAN+rVV10 single point (8 atoms, 240 k-points, spin-polarised): 19 s on 16 vCPUs (Intel Xeon).", "Together these used 8.2 vCPU-minutes."]}}